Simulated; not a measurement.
{"material": "amorphous SiO₂/largely crystalline HfO₂ with an oxide layer of 50% La and 50% Sm", "family": "dipole layers between amorphous silica and largely crystalline hafnia", "design": {"dopant": "La", "codopant": "Sm", "share": 50}, "added_cations_1e14_per_cm2": {"La": 3.63, "Sm": 3.63}, "method": "Learned potentials made this structure. NEP89 quenched the two films, and PET-MAD relaxed them, and then, with every mass set to 25 u, melted the middle of the stack at 5000 K, held it at 3200 K for 4.5 ps, cooled it to 1400 K in 9 ps and then to 100 K, and relaxed it. r²SCAN in our DFT code at 500 eV (PAW, Γ point, dipole correction) then relaxed it for up to 12 steps, towards 0.12 eV/Å. Atoms tagged 0 stayed where the potentials put them, and those tagged 2 moved as one body. The undoped stacks' and crystalline oxides' values were calculated beforehand in our DFT code, with the same PAW files. A threshold shift is the vacuum step of a blank, which is the same stack with a layer of HfO₂, less this stack's. The learned potential is poor for open 4f shells, so it melted Y in place of Sm, and only the DFT relaxation tells the two apart. There Sm is trivalent, with its 4f electrons held in the core, so their levels are left out of the gap.", "check_against_measurements": "This method missed its check: for six elements, differences between mean shifts were 0.32 V off, where 0.25 was allowed and predicting no change gives 0.44. That supports a large change's direction, and not its size. The other quantities are unchecked. No measured shift was compared for Sm.", "limits": "There is no silicon channel, gate metal or fixed charge, and the layer was put at the interface by hand. The potentials have no explicit long-range electrostatics. PET-MAD's energies favour large dipoles more than r²SCAN's do, so it probably exaggerates differences between layers. The slab's free faces can set its gap. The melt's height is fixed by an assumed volume for each oxide, which the added thickness mostly repeats.", "note": "This is one small glass. Its step scatters from glass to glass by 0.6 to 1.2 V, depending on the layer, so only the mean of many is a prediction. A state's shares are as our DFT code divides it among the atoms, and another division would give other shares.", "caution": "Some of these results are doubtful; see the notes after them.", "zero_of_the_shifts": "The blank only adds HfO₂ to HfO₂, which should shift nothing, yet its vacuum step lies 0.26 ± 0.05 V from that of the stack with no layer, for an unknown cause. So the zero of these shifts is unsure by about that much, and those from the blank were mostly more negative than the measured ones.", "threshold_shift_of_all_cells_V": {"mean": -0.546, "standard_error": 0.072, "cells": 128, "mean_from_the_stack_with_no_layer": -0.282}, "r2SCAN": {"vacuum_step_hafnia_less_silica_eV": -1.192, "slab_gap_eV": 4.179, "highest_filled_state_shares": {"Si": 0.0, "O": 0.96, "Hf": 0.04, "Sm": 0.0, "La": 0.0}, "lowest_empty_state_shares": {"Si": 0.0, "O": 0.43, "Hf": 0.46, "Sm": 0.03, "La": 0.09}, "threshold_shift_V": -0.649, "largest_force_left_eV_per_angstrom": 0.065, "dopants": {"La": {"effective_coordination_number": 5.71, "oxygen_bond_angstrom": 2.467, "share_of_its_oxygens_on_Si": 0.36, "share_of_its_oxygens_on_Hf": 0.68}, "Sm": {"effective_coordination_number": 6.05, "oxygen_bond_angstrom": 2.362, "share_of_its_oxygens_on_Si": 0.5, "share_of_its_oxygens_on_Hf": 0.67}}, "Si_O_Si_bridges": 41, "oxygens_on_one_Si": 14, "O_O_bonds": 0}, "structure_from_the_learned_potentials": {"cell_angstrom": [10.5, 10.5, 29.0], "elements": "Si O O O O Si Si O O O Si O Si O O Si Si O Si Si O O O O O O O Si O O Si O O O O O O O Si O Si Si O O Si O Si O O O O Si O O O O Si O O O Si O O Si O O Si O O Si Si Si O O O O Hf O O Hf Hf O O O O O Hf O O O O O Hf O O O Hf O O O O O O Hf O O Hf Hf Hf O O O O O Hf O O Hf Hf Hf O O Hf O O Hf O O O O Hf Hf O O Hf O Hf O Hf Hf O Hf Hf O O Sm La O O Sm O O Sm O O O La La O O O Sm O La", "tags": "11111010010010001101010101001101001111001001101010010010000111100101101111211121121112111212112221221111212212122111111222222121212211222212222211111111111111111111", "positions_angstrom": [[8.974, 3.489, 12.144], [5.702, 7.04, 14.069], [1.26, 9.176, 12.138], [9.372, 9.987, 12.008], [9.103, 2.57, 13.493], [1.683, 9.349, 5.761], [9.142, 6.977, 9.401], [3.358, 4.165, 8.357], [4.925, 0.256, 5.518], [8.514, 8.319, 9.987], [9.61, 0.079, 5.945], [5.833, 0.377, 7.985], [4.743, 2.212, 10.765], [0.012, 7.313, 8.637], [5.95, 8.423, 5.189], [5.747, 9.278, 8.255], [7.645, 1.846, 9.775], [8.029, 4.726, 12.488], [7.364, 8.308, 6.033], [5.283, 0.893, 13.312], [2.105, 6.207, 7.604], [0.056, 3.933, 11.844], [8.967, 1.576, 5.767], [8.315, 0.91, 15.349], [4.511, 8.769, 7.31], [5.469, 8.634, 9.702], [7.072, 8.589, 7.616], [4.584, 9.181, 5.716], [7.641, 0.254, 10.209], [3.127, 9.207, 10.48], [1.116, 0.447, 8.066], [6.142, 2.455, 9.953], [8.209, 4.13, 6.457], [3.106, 8.949, 5.038], [1.54, 1.745, 15.303], [4.511, 7.389, 11.823], [7.252, 8.666, 12.205], [4.064, 1.682, 14.16], [8.014, 2.541, 6.689], [8.266, 6.064, 8.358], [8.098, 9.455, 11.101], [0.682, 6.831, 7.233], [0.907, 7.991, 6.154], [4.967, 0.893, 11.72], [4.252, 7.125, 13.375], [1.533, 2.036, 8.051], [10.375, 9.262, 13.031], [8.243, 2.182, 8.261], [1.442, 4.997, 9.854], [2.145, 10.183, 7.073], [6.48, 2.259, 6.282], [1.938, 10.193, 10.987], [10.131, 0.107, 7.503], [10.202, 5.732, 6.577], [5.174, 9.957, 13.996], [7.892, 6.78, 5.864], [8.597, 5.654, 6.808], [3.987, 2.076, 7.091], [8.492, 9.428, 5.626], [9.625, 6.117, 10.717], [7.836, 2.162, 14.431], [3.62, 6.626, 9.6], [8.587, 2.622, 10.838], [5.31, 1.259, 6.722], [0.48, 10.253, 5.067], [3.59, 1.872, 9.654], [3.064, 2.584, 8.289], [1.102, 0.003, 9.638], [4.204, 3.419, 11.69], [2.675, 5.5, 8.924], [4.142, 7.961, 10.373], [0.496, 5.331, 11.113], [7.398, 7.703, 19.343], [1.191, 5.314, 17.592], [1.93, 9.234, 22.148], [2.328, 2.298, 17.862], [8.854, 6.125, 19.754], [7.972, 6.787, 15.247], [8.928, 9.234, 22.147], [3.627, 1.758, 16.392], [2.118, 8.95, 17.12], [3.68, 8.908, 23.961], [5.762, 9.608, 18.23], [0.64, 10.156, 17.418], [10.141, 10.322, 20.169], [1.926, 1.261, 21.947], [10.236, 0.861, 16.11], [5.47, 7.179, 16.878], [5.172, 1.668, 17.591], [5.429, 3.982, 22.147], [8.75, 5.214, 17.97], [8.93, 3.986, 22.15], [5.66, 0.758, 19.357], [6.933, 2.503, 19.498], [3.679, 1.215, 23.901], [0.178, 6.467, 23.912], [3.681, 10.346, 22.43], [5.997, 4.392, 17.706], [7.179, 6.466, 23.906], [1.93, 3.985, 22.145], [10.016, 7.632, 18.881], [7.384, 10.445, 20.231], [3.733, 0.575, 20.076], [5.542, 4.222, 19.588], [0.182, 3.656, 23.96], [8.583, 8.867, 16.942], [5.429, 7.761, 23.537], [0.178, 10.348, 22.431], [5.362, 7.678, 18.728], [7.178, 3.656, 23.962], [0.08, 5.302, 20.37], [0.178, 8.909, 23.96], [8.927, 1.262, 21.95], [3.383, 3.707, 15.809], [1.326, 3.755, 16.472], [7.172, 5.1, 20.354], [3.184, 8.15, 18.578], [9.184, 1.545, 19.944], [8.729, 9.276, 18.89], [8.928, 7.762, 23.538], [8.93, 6.513, 21.953], [3.68, 6.465, 23.909], [5.428, 2.51, 23.536], [5.427, 1.261, 21.95], [0.179, 1.215, 23.903], [2.344, 2.111, 19.911], [7.177, 8.907, 23.961], [0.977, 4.914, 14.803], [5.427, 6.509, 21.953], [0.281, 10.114, 14.361], [8.929, 2.51, 23.536], [1.928, 7.763, 23.541], [10.033, 2.83, 16.622], [4.504, 5.99, 19.502], [0.18, 5.1, 22.438], [5.43, 9.232, 22.145], [3.68, 5.099, 22.436], [7.18, 1.214, 23.908], [1.49, 6.687, 14.092], [7.18, 5.098, 22.435], [1.928, 6.513, 21.956], [1.929, 2.51, 23.533], [7.18, 10.348, 22.434], [3.679, 3.656, 23.961], [3.494, 5.722, 13.841], [9.595, 6.855, 16.682], [2.536, 3.414, 13.146], [7.224, 3.358, 15.358], [2.241, 0.932, 11.992], [7.906, 6.776, 13.1], [8.799, 0.939, 18.06], [1.186, 7.62, 15.949], [7.903, 3.185, 17.442], [1.426, 6.05, 12.19], [0.377, 2.5, 19.89], [6.673, 1.68, 13.432], [6.608, 8.882, 15.662], [5.47, 5.131, 15.62], [3.244, 10.212, 16.134], [3.067, 8.113, 13.961], [10.107, 7.703, 13.484], [2.583, 10.34, 13.947], [3.612, 3.608, 20.119], [2.026, 6.19, 19.47]]}, "structure_after_r2SCAN": {"cell_angstrom": [10.5, 10.5, 29.0], "elements": "Si O O O O Si Si O O O Si O Si O O Si Si O Si Si O O O O O O O Si O O Si O O O O O O O Si O Si Si O O Si O Si O O O O Si O O O O Si O O O Si O O Si O O Si O O Si Si Si O O O O Hf O O Hf Hf O O O O O Hf O O O O O Hf O O O Hf O O O O O O Hf O O Hf Hf Hf O O O O O Hf O O Hf Hf Hf O O Hf O O Hf O O O O Hf Hf O O Hf O Hf O Hf Hf O Hf Hf O O Sm La O O Sm O O Sm O O O La La O O O Sm O La", "tags": "11111010010010001101010101001101001111001001101010010010000111100101101111211121121112111212112221221111212212122111111222222121212211222212222211111111111111111111", "positions_angstrom": [[9.04, 3.385, 12.096], [5.716, 6.986, 14.034], [1.242, 9.173, 12.123], [9.353, 9.93, 12.004], [9.19, 2.47, 13.447], [1.683, 9.349, 5.761], [9.149, 6.956, 9.403], [3.358, 4.165, 8.357], [4.925, 0.256, 5.518], [8.495, 8.267, 10.015], [9.61, 0.079, 5.945], [5.833, 0.377, 7.985], [4.775, 2.173, 10.753], [0.012, 7.313, 8.637], [5.95, 8.423, 5.189], [5.747, 9.278, 8.255], [7.675, 1.805, 9.765], [8.033, 4.572, 12.404], [7.364, 8.308, 6.033], [5.363, 0.794, 13.264], [2.105, 6.207, 7.604], [0.103, 3.898, 11.824], [8.967, 1.576, 5.767], [8.325, 0.947, 15.42], [4.511, 8.769, 7.31], [5.475, 8.632, 9.697], [7.072, 8.589, 7.616], [4.584, 9.181, 5.716], [7.646, 0.207, 10.157], [3.139, 9.173, 10.525], [1.116, 0.447, 8.066], [6.19, 2.433, 9.98], [8.209, 4.13, 6.457], [3.106, 8.949, 5.038], [1.658, 1.603, 15.284], [4.591, 7.292, 11.765], [7.187, 8.69, 12.189], [4.206, 1.647, 14.137], [8.014, 2.541, 6.689], [8.266, 6.064, 8.358], [8.071, 9.434, 11.094], [0.682, 6.831, 7.233], [0.907, 7.991, 6.154], [4.966, 0.836, 11.69], [4.288, 7.042, 13.308], [1.533, 2.036, 8.051], [10.365, 9.214, 13.023], [8.243, 2.182, 8.261], [1.435, 4.981, 9.828], [2.145, 10.183, 7.073], [6.48, 2.259, 6.282], [1.941, 10.177, 10.978], [10.131, 0.107, 7.503], [10.202, 5.732, 6.577], [5.209, 9.873, 13.968], [7.892, 6.78, 5.864], [8.597, 5.654, 6.808], [3.987, 2.076, 7.091], [8.492, 9.428, 5.626], [9.627, 6.075, 10.709], [7.888, 2.079, 14.339], [3.624, 6.624, 9.578], [8.705, 2.504, 10.792], [5.31, 1.259, 6.722], [0.48, 10.253, 5.067], [3.622, 1.862, 9.636], [3.064, 2.584, 8.289], [1.118, -0.035, 9.62], [4.254, 3.384, 11.677], [2.675, 5.5, 8.924], [4.16, 7.941, 10.365], [0.511, 5.305, 11.101], [7.436, 7.509, 19.278], [1.23, 5.205, 17.538], [1.96, 8.977, 22.066], [2.45, 2.223, 17.824], [8.876, 5.914, 19.661], [7.933, 6.641, 15.19], [8.958, 8.977, 22.064], [3.746, 1.685, 16.358], [2.267, 8.884, 17.124], [3.71, 8.651, 23.879], [5.861, 9.435, 18.164], [0.791, 10.076, 17.41], [10.193, 10.115, 20.117], [1.956, 1.005, 21.864], [10.293, 0.732, 16.123], [5.461, 7.055, 16.848], [5.322, 1.503, 17.508], [5.459, 3.726, 22.065], [8.76, 5.025, 17.885], [8.96, 3.729, 22.068], [5.724, 0.58, 19.303], [6.96, 2.306, 19.469], [3.709, 0.958, 23.819], [0.208, 6.21, 23.829], [3.711, 10.09, 22.348], [5.968, 4.209, 17.631], [7.21, 6.209, 23.824], [1.96, 3.729, 22.063], [10.055, 7.446, 18.836], [7.428, 10.235, 20.166], [3.772, 0.396, 19.952], [5.557, 4.051, 19.515], [0.212, 3.399, 23.878], [8.67, 8.755, 16.867], [5.459, 7.505, 23.455], [0.208, 10.092, 22.349], [5.389, 7.512, 18.706], [7.208, 3.4, 23.88], [0.106, 5.097, 20.289], [0.208, 8.653, 23.878], [8.957, 1.006, 21.868], [3.433, 3.624, 15.743], [1.407, 3.649, 16.433], [7.204, 4.886, 20.275], [3.268, 8.058, 18.608], [9.247, 1.357, 19.896], [8.772, 9.083, 18.837], [8.958, 7.506, 23.455], [8.96, 6.257, 21.87], [3.711, 6.209, 23.827], [5.459, 2.254, 23.454], [5.457, 1.004, 21.868], [0.209, 0.959, 23.821], [2.394, 1.932, 19.861], [7.207, 8.65, 23.879], [1.01, 4.861, 14.786], [5.457, 6.252, 21.871], [0.222, 10.071, 14.357], [8.959, 2.254, 23.454], [1.958, 7.506, 23.458], [10.145, 2.693, 16.599], [4.519, 5.814, 19.421], [0.21, 4.844, 22.355], [5.46, 8.976, 22.062], [3.71, 4.843, 22.353], [7.21, 0.958, 23.825], [1.556, 6.622, 14.068], [7.21, 4.841, 22.353], [1.958, 6.257, 21.874], [1.959, 2.254, 23.45], [7.21, 10.092, 22.351], [3.709, 3.4, 23.878], [3.532, 5.642, 13.77], [9.69, 6.672, 16.57], [2.588, 3.33, 13.131], [7.208, 3.298, 15.177], [2.238, 0.941, 11.95], [7.906, 6.695, 12.987], [8.894, 0.737, 18.019], [1.368, 7.58, 15.911], [7.884, 2.909, 17.324], [1.433, 6.058, 12.152], [0.427, 2.309, 19.836], [6.812, 1.477, 13.308], [6.61, 8.778, 15.673], [5.54, 5.053, 15.551], [3.414, 10.128, 16.163], [3.114, 8.036, 13.859], [10.14, 7.657, 13.503], [2.626, 10.294, 13.938], [3.666, 3.408, 20.114], [2.012, 6.119, 19.428]]}, "notes_on_the_results": {"known_limit": "Where our DFT code holds a lanthanide's 4f shell in the core, it uses pslibrary's PAW files with an added f projector. That projector was set by agreement with VASP, so a repeat in VASP isn't wholly independent. "}, "run_times": ["melt and quench of 2 cells with the learned potential PET-MAD, 64 runs (164 atoms): 2,513 to 6,662 s each on 4 vCPUs (AMD EPYC, Intel Xeon).", "r²SCAN relaxation in our DFT code, 128 runs (164 atoms): 166 to 1,082 s each on 16 vCPUs (AMD EPYC, Intel Xeon).", "HSE06 single point in our DFT code, 4 runs (164 atoms): 564 to 1,004 s each on 16 vCPUs (AMD EPYC, Intel Xeon)."]}